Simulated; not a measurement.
{"formula": "Sc6Ga2Sn", "space_group": "Immm", "property": "Mössbauer parameters", "of": {"nucleus": "119Sn"}, "method": {"name": "r²SCAN", "program": "dft", "known_error": "In our tests its isomer shifts missed 27 measured ones by 0.12 mm/s on average, and its splittings were typically a quarter off, and too large for tin(II)."}, "notes": ["The parameters are for atoms at rest. Velocities are for the γ ray of 23.87 keV. The splitting has the sign of eQVzz, for the excited level's tabulated quadrupole moment Q of −132 mb (Stone, IAEA, INDC(NDS)-0833, 2021). A site's number counts its element's sites in the structure's order.", "The hyperfine field rests on the calculated magnetic order, leaves out its orbital and dipolar parts, and isn't given as a value. At Sb in Pd₂MnSb it was 15% too large (Phys. Rev. C 13, OSTI 7362589).", "The isomer shift is against CaSnO₃ or SnO₂, from the density at the nucleus by a straight line that is fitted to the measured shifts of 27 sites. How well it ranks similar crystals hasn't been tested.", "Spin–orbit coupling is left out, which can move the gradients at and beside Sn. In our tests it moved some heavy elements' by next to nothing, and Bi's in Bi₂Se₃ by over half.", "The gradients are those of the magnetic state, whose order, uneven filling of the orbitals or slight distortion can give a site a gradient or an asymmetry that the structure's symmetry forbids.", "Where the asymmetry is near 1, the signs and Vzz's axis say little."], "caution": "The crystal's structure or ground state is in some doubt; see the notes after the results.", "structure": {"cell": {"a": 8.89, "b": 8.932, "c": 10.025}, "sites": [["Sc", "8l", 0, 0.2025, 0.1792], ["Sc", "8m", 0.2961, 0, 0.2441], ["Sc", "8n", 0.3109, 0.282, 0], ["Ga", "4e", 0.1515, 0, 0], ["Ga", "4i", 0, 0, 0.3771], ["Sn", "2b", 0, 0.5, 0.5], ["Sn", "2d", 0.5, 0, 0.5]], "relaxed_in": "r²SCAN", "starting_structure": "a calculated one from the Alexandria database"}, "values": {"sites": {"Sn1": {"isomer_shift_mm_per_s": 1.82, "quadrupole_splitting_mm_per_s": 0.54, "Vzz_1e21_V_per_m2": -5.72, "asymmetry": 0.91, "Vzz_axis": "along b", "contact_hyperfine_field_T": null}, "Sn2": {"isomer_shift_mm_per_s": 1.59, "quadrupole_splitting_mm_per_s": 0.37, "Vzz_1e21_V_per_m2": -4.41, "asymmetry": 0.28, "Vzz_axis": "along c", "contact_hyperfine_field_T": null}}, "mean_isomer_shift_mm_per_s": 1.71}, "ground_state": {"method": "r²SCAN", "program": "dft", "energy_above_hull_meV_per_atom": 42, "magnetic_order": "ferromagnetic"}, "notes_on_the_results": {"notes": ["At Sn1 the calculation gives a contact hyperfine field of −2.7 T, counted as positive along the crystal's net spin moment.", "At Sn2 the calculation gives a contact hyperfine field of −23.7 T, counted as positive along the crystal's net spin moment.", "By Löwdin's projections, Sn1's valence shell holds 1.41 s and 3.31 p electrons, of which the p orbital along the axis of Vzz holds 1.19 electrons, and the two across it 1.06 each on average; Sn2's valence shell holds 1.43 s and 3.59 p electrons, of which the p orbital along the axis of Vzz holds 1.23 electrons, and the two across it 1.18 each on average. These counts move charge from anions to cations, so they compare only between sites with like neighbours, and to about 0.03 electron. In our tests an imbalance of under 0.2 electron followed the gradient poorly. In a few test crystals an s electron was worth about +3.6 mm/s of shift, and a p electron −0.4.", "The remaining notes are on the crystal's structure and ground state.", "DFT often gives a metal weak moments that the real one lacks, so this one's may not be real."]}, "run_times": {"this_property": ["r²SCAN single point with electric field gradients, 2 runs (18 atoms, spin-polarised): 94 s (6×6×6 k-mesh) and 3.1 min (500 k-points) on 16 vCPUs (Intel Xeon).", "r²SCAN single point (18 atoms, 6×6×6 k-mesh, spin-polarised): 2.4 min on 16 vCPUs (Intel Xeon).", "Together these used 1.9 vCPU-hours."]}}